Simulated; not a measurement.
{"series": "Loss of X from Si(Me-amd)X3 as a radical, in the gas", "what_changes": "the ligand X", "about": "These values are gathered from the members' own records, and the series may have further members that aren't given here. A pair of members is compared in the methods that have both. The methods disagree on it if two put it in opposite orders, each by more than any stated margin, and it's otherwise too close to tell if one is within that margin. Signs are counted likewise. A percentage is null where the mean size is within the margin. Agreement between methods doesn't show that they're right.", "quantities": [{"quantity": "the reaction's enthalpy at 298 K, in kJ/mol", "methods_and_checks": ["Single points, in Gaussian bases, on PBE0-D3(BJ) structures, with shared vibrational and spin–orbit terms. CCSD(T) is in a triple-zeta basis, with MP2's correction to quadruple zeta. A member may never have been made. The check that follows covers only the members that are marked as within it. On 36 measured main-group bond enthalpies (nearly all to H, halogens or alkyls, and none of them to Ga or In), ωB97M-V is off by a mean of 10 kJ/mol (3.1%), and passes the marks that were set beforehand."], "members": [{"member": "SiH3(Me-amd) (X = H)", "note": "It's within the check.", "ωB97M-V": 385.3, "PBE0-D3(BJ)": 357.2, "r²SCAN-D4": 357.1, "ωB97M(2)": 385.5, "CCSD(T)": 384.8}, {"member": "SiMe3(Me-amd) (X = Me)", "note": "It's within the check.", "ωB97M-V": 354.1, "PBE0-D3(BJ)": 335.8, "r²SCAN-D4": 324.3, "ωB97M(2)": 356.5, "CCSD(T)": 350.4}, {"member": "SiF3(Me-amd) (X = F)", "note": "It's within the check.", "ωB97M-V": 676.0, "PBE0-D3(BJ)": 645.9, "r²SCAN-D4": 654.4, "ωB97M(2)": 670.4, "CCSD(T)": 677.1}, {"member": "SiCl3(Me-amd) (X = Cl)", "note": "It's within the check.", "ωB97M-V": 458.8, "PBE0-D3(BJ)": 439.8, "r²SCAN-D4": 435.5, "ωB97M(2)": 454.5, "CCSD(T)": 448.0}, {"member": "Si(NMe2)3(Me-amd) (X = NMe2, dimethylamido)", "ωB97M-V": 362.4, "PBE0-D3(BJ)": 335.9, "r²SCAN-D4": 327.1, "ωB97M(2)": 366.6, "CCSD(T)": 364.3}, {"member": "Si(OMe)3(Me-amd) (X = OMe, methoxo)", "ωB97M-V": 457.7, "PBE0-D3(BJ)": 427.2, "r²SCAN-D4": 429.7, "ωB97M(2)": 462.8, "CCSD(T)": 466.3}], "agreement": {"margin": 4.0, "all methods": {"on_each_member's_sign": {"agree": 6, "disagree": 0}, "on_each_pair's_order": {"agree": 13, "disagree": 1, "too_close_to_tell": 1}}, "PBE0-D3(BJ) against ωB97M-V": {"on_each_member's_sign": {"agree": 6, "disagree": 0}, "on_each_pair's_order": {"agree": 13, "disagree": 0, "too_close_to_tell": 2}, "mean_difference": -25.4, "mean_absolute_difference_as_percent_of_the_mean_size": 5.7, "mean_absolute_difference_in_changes_between_members_as_percent_of_their_mean_size": 4.9}, "r²SCAN-D4 against ωB97M-V": {"on_each_member's_sign": {"agree": 6, "disagree": 0}, "on_each_pair's_order": {"agree": 13, "disagree": 0, "too_close_to_tell": 2}, "mean_difference": -27.7, "mean_absolute_difference_as_percent_of_the_mean_size": 6.2, "mean_absolute_difference_in_changes_between_members_as_percent_of_their_mean_size": 4.5}, "ωB97M(2) against ωB97M-V": {"on_each_member's_sign": {"agree": 6, "disagree": 0}, "on_each_pair's_order": {"agree": 14, "disagree": 0, "too_close_to_tell": 1}, "mean_difference": 0.333, "mean_absolute_difference_as_percent_of_the_mean_size": 0.8, "mean_absolute_difference_in_changes_between_members_as_percent_of_their_mean_size": 4.1}, "CCSD(T) against ωB97M-V": {"on_each_member's_sign": {"agree": 6, "disagree": 0}, "on_each_pair's_order": {"agree": 14, "disagree": 0, "too_close_to_tell": 1}, "mean_difference": -0.567, "mean_absolute_difference_as_percent_of_the_mean_size": 1.0, "mean_absolute_difference_in_changes_between_members_as_percent_of_their_mean_size": 5.9}}}, {"quantity": "the length of the bond that breaks, in Å", "methods_and_checks": ["Relaxed in PBE0-D3(BJ), in the DFT code. On 33 measured gas-phase bond lengths, PBE0-D3(BJ) is off by a mean of 0.009 Å (0.5%), and passes the marks that were set beforehand."], "members": [{"member": "SiH3(Me-amd) (X = H)", "PBE0-D3(BJ)": 1.496}, {"member": "SiMe3(Me-amd) (X = Me)", "PBE0-D3(BJ)": 1.88}, {"member": "SiF3(Me-amd) (X = F)", "PBE0-D3(BJ)": 1.618}, {"member": "SiCl3(Me-amd) (X = Cl)", "PBE0-D3(BJ)": 2.117}, {"member": "Si(NMe2)3(Me-amd) (X = NMe2, dimethylamido)", "PBE0-D3(BJ)": 1.717}, {"member": "Si(OMe)3(Me-amd) (X = OMe, methoxo)", "PBE0-D3(BJ)": 1.638}]}]}